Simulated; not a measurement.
{"formula": "MgIn3", "space_group": "Pm-3m", "property": "optical response and colour of a metal", "method": {"name": "r²SCAN", "program": "dft", "known_error": "In our tests on 21 metals, its reflectance near 633 nm missed the measured one by 4 percentage points in the median, but by 19 to 28 in copper, TiN and AuAl₂, and in an earlier test by 38 in VN."}, "notes": ["The spectrum is that of independent particles, without local fields or spin–orbit coupling. The free electrons' damping isn't calculated, but taken as 0.1 eV. The transitions between bands are smeared by 0.1 eV, and their lifetimes, which would smooth peaks and dips, are left out.", "A reflectance is a flat surface's at normal incidence, and the colour is that of its mirror reflection in daylight. They and ε are means over polarisations. The film is free-standing and has that mean ε, and the sunlight is AM1.5G. The sphere is far smaller than the wavelength, and a value for a range is a mean over photon energy.", "The lowest plasmon is taken as the first energy at which ε₁ rises through zero with an ε₂ under 2, or under 5 if that zero is sharp. The strongest peak of energy loss can lie far higher. Over 8 eV ε₁ often grazes zero, so the plasmon can be many eV wide, and another zero could have counted. Its energy hasn't been tested against measurement."], "structure": {"cell": {"a": 4.598}, "sites": [["Mg", "1a", 0, 0, 0], ["In", "3c", 0, 0.5, 0.5]], "relaxed_in": "r²SCAN", "starting_structure": "a calculated one from the Materials Project"}, "values": {"unscreened_plasma_energy_of_free_electrons_eV": 8.76, "lowest_plasmon_eV": 11.4, "interband_onset_eV": null, "reflectance_percent": {"450 nm": 90, "550 nm": 90, "633 nm": 90, "650 nm": 90}, "permittivity_at_633_nm": {"ε1": -41, "ε2": 16}, "interband_ε2": {"0.5 eV": 87, "0.75 eV": 159, "1 eV": 112, "1.25 eV": 46, "1.5 eV": 31, "2 eV": 15, "3 eV": 4.1, "5 eV": 0.95}, "plasmonic_quality_−ε1/ε2_at_633_nm": 2.5, "colour_CIELAB": {"L*": 96, "a*": 0, "b*": 0, "C*": 0}, "sunlight_absorbed_by_an_opaque_piece_percent": 10, "daylight_through_a_10_nm_film_percent": 14, "absorption_of_a_small_sphere_in_water_um2_per_um3": {"400 to 700 nm": 3.6, "700 to 1350 nm": 0.84}, "mean_interband_ε2_from_800_to_2500_nm": 92}, "ground_state": {"method": "r²SCAN", "program": "dft", "energy_above_hull_meV_per_atom": 15, "magnetic_order": "none"}, "notes_on_the_results": {"notes": ["With the transitions between bands, the lowest plasmon lies at 11.40 eV, where the mean ε₁ rises through zero and ε₂, with the free electrons' part, is 0.07.", "Up to 8 eV, the mean ε₂ of the transitions between bands has a local peak of 179 at 0.8 eV. It is already over 1 at 0.3 eV, the lowest energy that is looked at, so no onset is given. A clear window, in which it stays under 1 just above the plasmon, is looked for only where the plasmon lies under 5 eV.", "The absorption of a small sphere of it in water has no strong, clear peak between 0.5 and 5 eV, but rises to 78 μm² per μm³ by 5 eV. The sphere's plasmon needs ε₁ near −3.5 and a small ε₂."]}, "run_times": {"this_property": ["r²SCAN single point with independent-particle optics (4 atoms, 686 k-points, 28 empty bands): 2.0 min on 4 vCPUs (AMD EPYC)."]}}